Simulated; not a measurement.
{"formula": "U2Np3O10", "space_group": "P-1", "property": "relaxed structure and formation energy", "method": {"name": "r²SCAN+U (U = 1 eV on uranium)", "program": "dft", "known_error": "On oxides and halides of Ce and uranium in our tests, it missed measured formation enthalpies by 0.04 eV per atom on average."}, "notes": ["A learned potential took the relaxation's first steps, and DFT finished it. No distortion of lower symmetry was looked for, except any that an order of spins or orbitals brings, so the crystal may be unstable against one.", "The values with spin–orbit coupling rest on a further run, with no atom moved and the spins started along c. All the others leave it out.", "The hull is built from a list of measured and predicted phases of these elements, in the same method. Most of those were relaxed by a learned potential and then loosely by DFT, which in a few left the potential's cell as it was.", "The energies of the metals with a U, and of O₂, F₂ and Cl₂, each have a shift that is fitted to measured formation enthalpies.", "A label such as Np1 counts that element's sites, in the structure's order.", "A partly filled 5f shell has several states in r²SCAN, and a calculation can end in one that is up to 0.1 eV per atom above the lowest, with another gap and another ranking of the magnetic orders. An order of the 5f electrons can distort a crystal far more here than it really does: in our tests it strained a cubic one by 3.5%.", "The moments on uranium and neptunium are the spins alone, without the orbital moment, which opposes the spin and is usually as large or larger. The real moments on uranium and neptunium, and their order, may be quite different, or they may vanish.", "Uranium and neptunium have no stable isotopes, so this crystal is radioactive.", "The formation energy isn't corrected for spin–orbit coupling.", "r²SCAN+U can choose the wrong magnetic order, or give one to a crystal that really has none."], "caution": "Some of these results are doubtful; see the notes after them.", "structure": {"cell": {"a": 5.444, "b": 6.651, "c": 6.687, "alpha": 80.55, "beta": 66.07, "gamma": 66.17}, "sites": [["U", "2i", 0.4017, 0.3986, 0.8003], ["Np", "1a", 0, 0, 0], ["Np", "2i", 0.2011, 0.2003, 0.3996], ["O", "2i", 0.0703, 0.3051, 0.1018], ["O", "2i", 0.1452, 0.911, 0.2971], ["O", "2i", 0.2497, 0.5078, 0.4906], ["O", "2i", 0.3484, 0.1043, 0.6987], ["O", "2i", 0.4255, 0.7016, 0.9019]], "relaxed_in": "r²SCAN+U (U = 1 eV on uranium)", "before_relaxation": {"source": "a guess, made by putting other elements into another crystal's structure, and relaxing or resizing it with learned potentials", "space_group": "C2/m", "cell": {"a": 12.14, "b": 5.435, "c": 8.585, "beta": 134.86}, "sites": [["U", "4i", 0.1993, 0, 0.7994], ["Np", "2a", 0, 0, 0], ["Np", "4i", 0.3997, 0, 0.5993], ["O", "4h", 0, 0.2487, 0.5], ["O", "8j", 0.1003, 0.2491, 0.8981], ["O", "8j", 0.201, 0.2517, 0.2983]]}}, "values": {"formation_energy_eV_per_atom": -3.752, "energy_above_hull_meV_per_atom": 0, "band_gap_eV": 0.55, "gap_is_direct": false, "least_direct_gap_eV": 0.63, "density_g_per_cm3": 11.05, "volume_Å3_per_atom": 13.5, "magnetic_order": "ferromagnetic", "kind_of_order_is_decided_in_this_method": false, "net_moment_μB_per_formula_unit": 13.0, "band_gap_with_spin_orbit_eV": 0.54, "dimensions_of_bonding": 3, "is_polar": false, "nearest_neighbours_Å": {"Np–O": 2.28, "U–O": 2.29}, "neighbours": {"U": "8 O at 2.29 to 2.43 Å [UO₈ cube]", "Np1 and Np2": "8 O at 2.28 to 2.45 Å [NpO₈ cube]", "O1, O3 and O5": "2 U at 2.29 to 2.43 Å and 2 Np at 2.28 to 2.45 Å", "O2 and O4": "3 Np at 2.31 to 2.40 Å and 1 U at 2.33 to 2.40 Å"}, "shortest_distances_of_other_pairs_Å": {"U–Np": 3.84, "U–U": 3.84, "Np–Np": 3.85}, "lowest_mixture_of_other_formulas": [{"formula": "U4Np3O14", "space_group": "P-1", "share_of_atoms": 0.7, "formation_energy_eV_per_atom": -3.736, "structure_is_by_analogy": true}, {"formula": "NpO2", "space_group": "Fm-3m", "share_of_atoms": 0.3, "formation_energy_eV_per_atom": -3.787, "structure_is_from": "the Materials Project"}], "energy_above_that_mixture_meV_per_atom": -1}, "notes_on_the_results": {"notes": ["The crystal's relaxation began in space group C2/m with 15 atoms in the primitive cell, and didn't keep that symmetry.", "Through its 8 O, U shares edges with 3 U and 9 Np. Through its 8 O, each Np shares edges with 6 U and 6 Np.", "The formation energy is relative to uranium's fitted energy, α-Np and O₂'s fitted energy.", "Another structure of this formula, one built by analogy with a form of Y₃U₂O₁₀, in space group C2/m, lies 8 meV per atom above the crystal.", "The magnetic order is undecided, since an order that lay near or below parallel spins in rougher runs has no final run on this structure.", "Occupations of the f shells' natural orbitals, out of 1 for each spin, with U = 1 eV on uranium: U, majority 0.97, 0.96, 0.15, 0.11, 0.06 × 2, 0.05 and minority 0.13, 0.06, 0.05 × 2, 0.04 × 2, 0.03. These 5f orbitals are found without spin–orbit coupling, which would mix them, so the real states are combinations of them.", "The electrons with a U may settle in several states, and this is the lowest that a search found in this cell. The orbitals with a U have less symmetry than the starting structure, and the atoms were free to follow. An order of f orbitals can distort a crystal far more here than it really does.", "The band gap is indirect, from the zone-boundary point k = (0, 0.5, 0.5) to the zone-boundary point k = (0.5, 0.5, 0). Both edges of the gap belong to the majority spin. The least direct gap within one spin lies at the zone-boundary point k = (0, 0, 0.5). r²SCAN puts the filled 5f levels of neptunium too high and the empty ones too low, so the real gap may be much wider than r²SCAN's, as it was by 1.5 to 2 eV in our tests of three dioxides. Here k is in the reciprocal axes of the conventional cell.", "Spin–orbit coupling changes the gap by at most a third, and on average narrows the direct gaps by under a third of the least one, so the bands are taken not to be inverted by it."]}, "run_times": {"relaxation_and_ground_state": ["The learned potential PET-OMat, first guess at the structure, which DFT may not use (15 atoms): 13 s on 4 vCPUs (AMD EPYC).", "r²SCAN+U single point, 13 runs (15 atoms): from 1.8 min (60 k-points, light settings) to 9.7 min (72 k-points, spin-polarised, light settings) on 4 vCPUs (Intel Xeon), summing to 55 min.", "r²SCAN+U single point, 70 runs (spin-polarised): from 42 s (15 atoms, 80 k-points, light settings) to 13 min (30 atoms, 36 k-points, light settings) on 16 vCPUs (Intel Xeon), summing to 4.4 h.", "r²SCAN+U single point, 5 runs (spin-polarised): from 30 min (60 atoms, 24 k-points, light settings) to 33 min (30 atoms, 128 k-points) on 32 vCPUs (Intel Xeon), summing to 2.6 h.", "r²SCAN+U search for the lowest filling of the orbitals, 2 runs (15 atoms, spin-polarised, light settings): 5.3 min (18 k-points) and 9.7 min (3×3×3 k-mesh) on 4 vCPUs (Intel Xeon).", "r²SCAN+U search for the lowest filling of the orbitals (30 atoms, 12 k-points, spin-polarised, light settings): 3.8 min on 16 vCPUs (Intel Xeon).", "r²SCAN+U relaxation, 6 runs (spin-polarised): from 8.1 min (15 atoms, 252 k-points, 2 steps) to 44 min (30 atoms, 126 k-points, 7 steps) on 16 vCPUs (Intel Xeon), summing to 98 min.", "r²SCAN+U relaxation, 4 runs (30 atoms, 60 k-points, spin-polarised): from 25 min (6 steps) to 97 min (15 steps) on 32 vCPUs (Intel Xeon), summing to 3.7 h.", "r²SCAN+U single point, with its SCF unconverged, 7 runs (spin-polarised): from 4.6 min (30 atoms, 30 k-points, light settings) to 20 min (30 atoms, 128 k-points) on 16 vCPUs (Intel Xeon), summing to 93 min.", "r²SCAN+U relaxation, with its SCF unconverged, 5 runs (30 atoms, spin-polarised): from 2.5 min (48 k-points) to 7.0 min (60 k-points) on 16 vCPUs (Intel Xeon), summing to 27 min.", "r²SCAN+U single point with band energies, 3 runs (15 atoms, spin-polarised): from 1.7 min (80 k-points, bands at 19 k-points) to 5.2 min (210 k-points, bands at 327 k-points) on 16 vCPUs (Intel Xeon), summing to 11 min.", "r²SCAN+U+SOC single point with band energies, 2 runs (15 atoms, 80 k-points): 15 min (bands at 19 k-points) and 28 min (with a search for the band edges over many further k-points) on 16 vCPUs (Intel Xeon).", "Together these used 350 vCPU-hours."]}}